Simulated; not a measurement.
{"formula": "VCo5Pt6", "space_group": "Immm", "property": "Bader charges", "method": {"name": "r²SCAN, with Bader's analysis of the density", "program": "our DFT code", "known_error": "In our tests on over 100 crystals, our DFT code's and VASP's mean charges of an element differed by 0.01 e in the median, and by about 0.3 e at most, in perchlorates, where our DFT code's match a calculation with all the electrons."}, "notes": ["Sites are numbered by element in the order of the structure's list, and are given only where an element's atoms differ by 0.05 e or more.", "A Bader charge is not an oxidation state: in a salt it's usually smaller, and in an alloy it also counts how the atoms share the space.", "Our own script averages the atoms' charges, and gives any maximum of the density on a bond between two like atoms of a non-metal or metalloid to those atoms.", "Electrons between the atoms, as in an electride, count as an atom's unless the density has a maximum there.", "The values leave out spin–orbit coupling.", "The remaining notes are on the crystal's structure and ground state.", "r²SCAN puts the magnetic metals Cr, Fe and Co too low in energy beside many of their compounds, so one that has been made can seem unstable, most of all where that element is among its competing phases.", "r²SCAN can give a metal moments that are too large, or that the real one lacks, and can choose the wrong order."], "values": {"mean_charges_e": {"V": 1.36, "Co": 0.53, "Pt": -0.67}, "charges_of_unlike_sites_e": {"Co1": 0.57, "Co2": 0.56, "Co3": 0.47, "Pt1": -0.71, "Pt2": -0.65}, "mean_basin_volumes_Å3": {"V": 8.9, "Co": 10.2, "Pt": 17.0}}, "structure": {"cell": {"a": 3.793, "b": 7.49, "c": 11.426}, "sites": [["V", "2a", 0, 0, 0], ["Co", "2d", 0.5, 0, 0.5], ["Co", "4i", 0, 0, 0.3364], ["Co", "4j", 0.5, 0, 0.1666], ["Pt", "4h", 0, 0.2529, 0.5], ["Pt", "8l", 0, 0.2486, 0.1673]], "relaxed_in": "r²SCAN", "starting_structure": "a calculated one from the Alexandria database"}, "ground_state": {"method": "r²SCAN", "program": "our DFT code", "energy_above_hull_meV_per_atom": 16, "magnetic_order": "ferrimagnetic"}, "run_times": {"this_property": ["Our DFT code, r²SCAN single point with Bader charges (12 atoms, 540 k-points, spin-polarised): 93 s on 16 vCPUs (Intel Xeon)."]}}